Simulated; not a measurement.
{"formula": "SrScBS4", "space_group": "P2_1/m", "property": "band gap", "method": {"name": "HSE06, without phonons or spin–orbit coupling, but for the values that name the coupling", "program": "dft", "known_error": "In our tests on 150 semiconductors to which it gave 1 to 4 eV, HSE06 missed the measured gap by 0.3 eV on average, and was up to about 1 eV too narrow in ionic ones."}, "notes": ["HSE06's band edges were sought on its k-mesh, at points where the ground state's bands lie at or near their edges, and where its own levels pointed to a narrower gap. So a place that symmetry doesn't fix is usually taken from those bands, and is only rough.", "Coordinates of k are in the reciprocal axes of the conventional cell."], "values": {"band_gap_eV": 2.24, "gap_type": "indirect", "valence_top_at": "Γ", "conduction_bottom_at": "zone-boundary point k = (0.5, 0, 0)", "least_direct_gap_eV": 2.48, "least_direct_gap_at": "near k = (0.32, 0, −0.08)", "band_gap_with_spin_orbit_eV": 2.24}, "structure": {"cell": {"a": 5.992, "b": 6.264, "c": 7.788, "beta": 107.39}, "sites": [["Sr", "2e", 0.2315, 0.25, 0.433], ["Sc", "2e", 0.269, 0.25, 0.9464], ["B", "2e", 0.7216, 0.25, 0.8228], ["S", "2e", 0.9111, 0.25, 0.6576], ["S", "2e", 0.9194, 0.25, 0.0668], ["S", "4f", 0.4873, 0.509, 0.2194]], "relaxed_in": "r²SCAN", "starting_structure": "a calculated one from the Alexandria database"}, "ground_state": {"method": "r²SCAN", "program": "dft", "energy_above_hull_meV_per_atom": 81, "band_gap_eV": 1.6, "magnetic_order": "none"}, "notes_on_the_results": {"notes": ["Spin–orbit coupling doesn't change the gap in r²SCAN on this structure, and so is taken not to change HSE06's."]}, "run_times": {"this_property": ["HSE06 single point with band energies (14 atoms, 36 k-points, bands at 3 k-points): 15 s on 16 vCPUs (AMD EPYC).", "r²SCAN+SOC single point with band energies (14 atoms, 36 k-points, with a search for the band edges over many further k-points): 12 s on 16 vCPUs (AMD EPYC).", "Together these used 7.2 vCPU-minutes.", "Of these, the runs added for a study of the band edges with spin–orbit coupling (methods run: r²SCAN+SOC) used 3.2 vCPU-minutes.", "A calculation may also rest on runs that weren't added for it."]}}